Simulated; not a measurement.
{"formula": "LiCuNpO4", "space_group": "Imma", "property": "band gap", "method": {"name": "HSE06, without phonons or spin–orbit coupling", "program": "dft", "known_error": "We have no test on such magnets, and in our tests on four magnetic dioxides of actinides HSE06 missed the measured gap by 0.3 eV on average."}, "notes": ["HSE06 with spin–orbit coupling isn't set up here for magnets.", "Spin–orbit coupling, which is left out, splits a partly filled f shell, and may change this gap markedly.", "The remaining notes are on the crystal's structure and ground state.", "r²SCAN binds monovalent Cu in oxides too weakly against divalent Cu and the metal, by about 0.1 eV for each Cu atom in our test against measurement. So it makes Cu₂O unstable against CuO and Cu, though the real one is stable.", "A partly filled 5f shell has several states in r²SCAN, and a calculation can end in one that is up to 0.1 eV per atom above the lowest, with another gap and another ranking of the magnetic orders.", "The ground state's moments on neptunium are the spins alone, without the orbital moments that spin–orbit coupling brings. The real moments on neptunium, and their order, may be quite different, or they may vanish.", "r²SCAN puts the filled 5f levels of neptunium too high and the empty ones too low, which can close a gap, and then makes its magnetic order unreliable.", "Without a U, r²SCAN can turn an insulating oxide or halide with moments into a metal.", "r²SCAN can give a metal moments that are too large, or that the real one lacks, and can choose the wrong order."], "caution": "The crystal's structure or ground state is in some doubt; see the notes after the results.", "values": {"band_gap_eV": 0.9, "gap_type": "direct", "valence_top_at": "Γ", "conduction_bottom_at": "Γ", "least_direct_gap_eV": 0.9, "band_gap_with_spin_orbit_eV": null}, "structure": {"cell": {"a": 6.159, "b": 7.233, "c": 7.979}, "sites": [["Li", "4e", 0, 0.25, 0.6127], ["Cu", "4c", 0.25, 0.25, 0.25], ["Np", "4a", 0, 0, 0], ["O", "8h", 0, 0.0359, 0.7702], ["O", "8i", 0.2209, 0.25, 0.0192]], "relaxed_in": "r²SCAN", "starting_structure": "a calculated one from the Alexandria database"}, "ground_state": {"method": "r²SCAN", "program": "dft", "energy_above_hull_meV_per_atom": 103, "band_gap_eV": 0.0, "band_gap_with_spin_orbit_eV": 0.0, "magnetic_order": "ferromagnetic", "kind_of_order_is_decided_in_this_method": false}, "notes_on_the_results": {"notes": ["Both edges belong to the majority spin.", "The structure was relaxed as a metal's, since r²SCAN leaves it no gap.", "The remaining notes are on the crystal's structure and ground state.", "The magnetic order is undecided, since the lowest states are too close to rank with confidence.", "Spin–orbit coupling takes the ground state's density of states at the Fermi level from 0.07 to 0.14 per eV per atom."]}, "run_times": {"this_property": ["HSE06 single point with band energies, 3 runs (14 atoms, 5×5×5 k-mesh, spin-polarised): from 9.3 min (bands at 4 k-points) to 10 min (bands at 10 k-points) on 16 vCPUs (Intel Xeon), summing to 29 min.", "PBEsol+U single point, 2 runs (14 atoms, 16 k-points, spin-polarised): 6 to 12 s each on 4 vCPUs (Intel Xeon).", "PBEsol+U search for the lowest filling of the orbitals (14 atoms, 16 k-points, spin-polarised, light settings): 54 s on 4 vCPUs (Intel Xeon).", "Together these used 7.9 vCPU-hours."]}}